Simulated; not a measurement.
{"property": "how strain changes a hop's barrier", "host": "silicon", "formula": "Si", "defect": "Ga on a site of Si paired with a vacancy of Si", "symbol": "Ga_Si–v_Si", "method": "Plane-wave PAW DFT, in a supercell of 256 sites with one k-point away from Γ, Gaussian smearing of 0.01 eV and no symmetry, at 0 K and without vibrations, dispersion or spin–orbit coupling. The starts are the lowest form and the highest saddle of the lowest path for long-range travel that a search with elastic bands had found in r²SCAN, without strain and with an older build. That path keeps the vacancy within 4.6 Å of the guest. r²SCAN relaxed the atoms to 0.005 eV/Å without strain, and to 0.01 at each strain of the series. The saddle, to twice those forces, came from a minimum-mode search that tested its curvature and order once but not its ends, and was mostly followed by relaxations across that mode and our own Newton steps along it. HSE06, PBEsol and DD-r²SCAN each moved the atoms again, without strain. Each method has its own lattice and elastic constants, and its cutoff's middle is 450 eV in r²SCAN, 390 eV in HSE06, 390 eV in PBEsol and 450 eV in DD-r²SCAN. DD-r²SCAN is a dielectric-dependent global hybrid on r²SCAN, whose 8.5% of exact exchange is the inverse of r²SCAN's optical permittivity. Each relaxed cell was searched for lower electronic states, with an open shell's net spin held. A strained one starts from the unstrained structure and magnetic order, so another form may come lower under strain. Dipoles come from the stress less the perfect supercell's, averaged over the defect's own symmetry. Charged formation energies have Kumagai and Oba's correction, with r²SCAN's static permittivity and its slope in the strain. Their dipoles take the band edge's own slope, in place of the program's estimated offset. A barrier is a plain difference of energies.", "known_error": "This kind missed its check against measurements. The main methods missed five measured migration volumes, all small, by 93% of their mean size on average. Only one was in a host with a gap, germanium, where r²SCAN has the right sign but over twice the size. No saddle's anisotropy was checked. A migration volume can depend on the supercell's size, mostly in oxides and Ge. In r²SCAN a larger supercell changed 13 of 77 migration volumes by over 10% and 0.5 Å³, with a median of 19% among those. Ten of them were among the 32 in oxides, and two among the five in Ge.", "definitions": "Strain and stress are positive in tension. The conventional cell's a lies along x and its b in the plane of x and y, and tensors are listed as xx, yy, zz, yz, xz and xy. The elastic dipole is minus the formation energy's slope in the strain, with the atoms' chemical potentials fixed. The relaxation volume is that energy's slope in the pressure, where 1 Å³ is 6.24 meV/GPa. It's the crystal's change of volume at a fixed number of sites. An atom's listed neighbours are only its nearest, and may leave out bonds that are over about a tenth longer. So these volumes and the series leave out the new site that a vacancy's atom may take elsewhere, which its formation volume and enthalpy would include. A charged defect's values depend on where its electrons go, and have the Fermi level tied to the valence band's top unless they name the conduction band. Where a strain splits either edge, dipoles and slopes take its mean. The barrier is the saddle's energy over the lowest form's, which needn't lie beside it, and leaves out the defect's formation. The migration dipole is the saddle's less the mean over the lowest form's orientations, and a positive migration volume means that pressure raises the barrier. Under biaxial strain the crystal is a film on the named plane with a free face, and under uniaxial stress a bar along the named direction with free sides, both by linear elasticity. Slopes are for the printed orientation under each equivalent plane or direction. The series takes at each sign the one that lowers the energy most, as if the defect could turn, and does so for the form and the saddle separately, so it gives the easiest copy of this hop, which needn't be enough for long-range travel. The barrier's slopes hold only while a strain splits the lowest form's orientations by less than kT.", "notes": ["This charge needn't be the stable one at a given Fermi level.", "PBEsol has no value for the lowest form, since an atom moved 1.28 Å from r²SCAN's structure.", "At a biaxial strain of -2% in r²SCAN, the lowest form may have changed its form, as an atom moved 0.67 Å and its energy is 17 meV lower than the stresses account for."], "host_crystal": {"space_group": "Fd-3m", "a_b_c_Å": {"r²SCAN": [5.444, 5.444, 5.444], "HSE06": [5.439, 5.439, 5.439], "PBEsol": [5.432, 5.432, 5.432], "DD-r²SCAN": [5.438, 5.438, 5.438]}, "volume_per_atom_Å3": {"r²SCAN": 20.17, "HSE06": 20.11, "PBEsol": 20.04, "DD-r²SCAN": 20.1}, "bulk_modulus_GPa": {"r²SCAN": 97, "HSE06": 98, "PBEsol": 94, "DD-r²SCAN": 99}, "elastic_constants_in_r²SCAN_GPa": {"C11": 168, "C12": 61, "C44": 81}, "band_gap_eV": {"r²SCAN": 0.77, "HSE06": 1.14, "PBEsol": 0.47, "DD-r²SCAN": 1.13}, "gap_under_pressure_meV_per_GPa": {"r²SCAN": -17.7, "HSE06": -17.8, "PBEsol": -18.8, "DD-r²SCAN": -17.0}}, "lowest_form": {"charge": -1, "net_spin_μB": 2, "structure_in_r²SCAN": {"point_group_within_0.04_Å": "3m", "in_words": "One Ga has 3 Si at 2.38 Å, and lies on a site of Si, which in the perfect crystal has 4 neighbours at a mean 2.36 Å. A site of Si, which in the perfect crystal has 4 neighbours at a mean 2.36 Å, is empty, with 3 Si at 2.17 Å and 1 Ga at 2.46 Å from its middle. The largest moments, in μB, are 0.35 on Si, 0.35 on Si and 0.34 on Si.", "nearest_atoms_Å": ["Ga 0.71 0.71 0.71", "Si -1.96 0.56 -1.96", "Si 0.56 -1.96 -1.96", "Si -1.96 -1.96 0.56", "Si 2.01 -0.80 2.01", "Si -0.80 2.01 2.01", "Si 2.01 2.01 -0.80"]}, "Bader_charges_and_volumes_in_r²SCAN": "Ga +0.24 e and 21.6 Å³", "elastic_dipole_eV": {"r²SCAN": [-4.8, -4.8, -4.8, -2.0, -2.0, -2.0], "HSE06": [-5.1, -5.1, -5.1, -2.3, -2.3, -2.3], "DD-r²SCAN": [-4.7, -4.7, -4.7, -2.1, -2.1, -2.1]}, "relaxation_volume_Å3": {"r²SCAN": -7.9, "HSE06": -8.3, "DD-r²SCAN": -7.6}, "relaxation_volume_with_the_Fermi_level_at_the_conduction_band_Å3": {"r²SCAN": -5.1, "HSE06": -5.4, "DD-r²SCAN": -4.9}}, "saddle": {"charge": -1, "net_spin_μB": 2, "structure_in_r²SCAN": {"point_group_within_0.04_Å": "1", "in_words": "One Ga has 4 Si at 2.37 to 2.39 Å, and lies on a site of Si, which in the perfect crystal has 4 neighbours at a mean 2.36 Å. One Si lies between the sites, with 6 Si at 2.65 to 2.83 Å. A site of Si, which in the perfect crystal has 4 neighbours at a mean 2.36 Å, is empty, with 3 Si at 2.16 to 2.18 Å from its middle. A site of Si, which in the perfect crystal has 4 neighbours at a mean 2.36 Å, is empty, with 3 Si at 2.14 to 2.19 Å from its middle. The host's other largest moves are Si by 0.30 Å. The largest moments, in μB, are 0.21 on Si, 0.17 on Si, 0.17 on Si and 0.14 on Si.", "nearest_atoms_Å": ["Si -0.57 0.82 -0.17", "Ga 1.55 -2.54 0.50", "Si -1.21 2.69 -1.99", "Si 0.21 -0.98 1.71", "Si -2.34 1.56 1.68", "Si -2.34 -1.00 -0.89", "Si 1.39 2.73 0.54", "Si 1.39 0.15 -2.03", "Si 2.92 -1.17 -0.86", "Si 0.17 -3.91 -0.87", "Si 2.92 -3.91 1.90"]}, "Bader_charges_and_volumes_in_r²SCAN": "Ga +0.17 e and 18.6 Å³; Si +0.08 e and 20.6 Å³", "elastic_dipole_eV": {"r²SCAN": [-13.2, -13.5, -13.4, 6.4, 6.1, -4.8], "HSE06": [-13.4, -13.7, -13.7, 6.5, 6.4, -4.7], "PBEsol": [-11.8, -14.6, -14.0, 6.5, 3.3, -3.3], "DD-r²SCAN": [-13.3, -13.6, -13.5, 6.6, 6.4, -4.9]}, "relaxation_volume_Å3": {"r²SCAN": -22.1, "HSE06": -22.3, "PBEsol": -23.1, "DD-r²SCAN": -21.8}, "relaxation_volume_with_the_Fermi_level_at_the_conduction_band_Å3": {"r²SCAN": -19.3, "HSE06": -19.4, "PBEsol": -20.1, "DD-r²SCAN": -19.1}}, "hop": {"largest_moves_between_its_ends": "Si by (-1.4, -1.1, 1.2) Å", "barrier_eV": {"r²SCAN": 1.18, "HSE06": 1.34, "DD-r²SCAN": 1.29}, "migration_dipole_eV": {"r²SCAN": [-8.4, -8.7, -8.6, 6.4, 6.1, -4.8], "HSE06": [-8.4, -8.7, -8.6, 6.5, 6.4, -4.7], "DD-r²SCAN": [-8.6, -8.9, -8.8, 6.6, 6.4, -4.9]}, "migration_volume_Å3": {"r²SCAN": -14.2, "HSE06": -14.0, "DD-r²SCAN": -14.2}, "slopes_of_the_barrier": {"meV_per_%_of_biaxial_strain": {"(0 0 1)": {"r²SCAN": 108, "HSE06": 106, "DD-r²SCAN": 111}, "(0 1 0)": {"r²SCAN": 106, "HSE06": 106, "DD-r²SCAN": 109}, "(1 0 0)": {"r²SCAN": 111, "HSE06": 111, "DD-r²SCAN": 114}}, "meV_per_%_of_strain_under_uniaxial_stress": {"[1 1 0]": {"r²SCAN": 102, "HSE06": 100, "DD-r²SCAN": 104}, "[1 -1 0]": {"r²SCAN": -1, "HSE06": -1, "DD-r²SCAN": -1}, "[1 0 -1]": {"r²SCAN": 115, "HSE06": 118, "DD-r²SCAN": 119}, "[0 1 1], [1 0 1]": {"r²SCAN": -16, "HSE06": -18, "DD-r²SCAN": -17}, "[0 1 -1]": {"r²SCAN": 120, "HSE06": 122, "DD-r²SCAN": 123}}}, "classical_rates_with_an_assumed_prefactor_of_1e13_per_s": {"at_400_°C": {"log10_of_hops_per_s": {"r²SCAN": 4.2, "HSE06": 3.0, "DD-r²SCAN": 3.4}, "factor_at_1_GPa_of_pressure": {"r²SCAN": 4.6, "HSE06": 4.5, "DD-r²SCAN": 4.6}, "range_of_the_methods_in_decades": 1.2}, "at_1000_°C": {"log10_of_hops_per_s": {"r²SCAN": 8.3, "HSE06": 7.7, "DD-r²SCAN": 7.9}, "factor_at_1_GPa_of_pressure": {"r²SCAN": 2.2, "HSE06": 2.2, "DD-r²SCAN": 2.2}, "range_of_the_methods_in_decades": 0.6}}}, "agreement_of_the_methods": "Each of the defect's volumes and slopes has 3 to 4 methods. Of the 12 that aren't close to zero, they agree on every sign, and their range is a median 4% of the largest size.", "series_in_r²SCAN": {"hydrostatic_pressure": {"volume_change_%": [-1.5, 0.0, 1.5], "pressure_GPa": [1.5, 0.0, -1.4], "lowest_form": {"mean_distance_from_Ga_to_its_3_nearest_Si_Å": [2.376, 2.377, 2.383], "mean_distance_from_an_empty_site_of_Si_to_its_neighbours_Å": [2.186, 2.247, 2.301]}, "saddle": {"mean_distance_from_Ga_to_its_4_nearest_Si_Å": [2.37, 2.381, 2.392], "mean_distance_from_an_empty_site_of_Si_to_its_neighbours_less_any_that_has_left_its_site_Å": [2.142, 2.168, 2.197]}, "barrier_eV": [1.054, 1.179, 1.309]}, "biaxial_strain_on_(0 0 1)_unless_another_is_named": {"strain_%": [-2.0, -1.0, 0.0, 1.0, 2.0], "stress_GPa": [-3.91, -1.9, 0.0, 1.78, 3.46], "volume_change_per_unit_strain": 1.27, "lowest_form": {"mean_distance_from_Ga_to_its_3_nearest_Si_Å": [2.459, 2.377, 2.377, 2.383, 2.389], "mean_distance_from_an_empty_site_of_Si_to_its_neighbours_Å": [2.06, 2.193, 2.247, 2.292, 2.336]}, "saddle": {"plane": ["(1 0 0)", "(1 0 0)", null, "(0 1 0)", "(0 1 0)"], "mean_distance_from_Ga_to_its_4_nearest_Si_Å": [2.362, 2.371, 2.381, 2.39, 2.399], "mean_distance_from_an_empty_site_of_Si_to_its_neighbours_less_any_that_has_left_its_site_Å": [2.12, 2.144, 2.168, 2.193, 2.22]}, "barrier_eV": [1.021, 1.07, 1.179, 1.283, 1.382]}, "uniaxial_stress_along_[1 1 0]_unless_another_is_named": {"strain_%": [-1.0, 0.0, 1.0], "stress_GPa": [-1.76, 0.0, 1.69], "volume_change_per_unit_strain": 0.59, "lowest_form": {"direction": ["[1 1 0]", null, "[1 -1 0]"], "mean_distance_from_Ga_to_its_3_nearest_Si_Å": [2.389, 2.377, 2.386], "mean_distance_from_an_empty_site_of_Si_to_its_neighbours_Å": [2.209, 2.247, 2.265]}, "saddle": {"direction": ["[0 1 -1]", null, "[0 1 1]"], "mean_distance_from_Ga_to_its_4_nearest_Si_Å": [2.377, 2.381, 2.386], "mean_distance_from_an_empty_site_of_Si_to_its_neighbours_less_any_that_has_left_its_site_Å": [2.162, 2.168, 2.184]}, "barrier_eV": [1.085, 1.179, 1.185]}}, "run_times": ["r²SCAN relaxation and search for lower states of the perfect supercell, in the DFT code (256 atoms): 158 s on 16 vCPUs (AMD EPYC).", "r²SCAN relaxation and search for lower states, in the DFT code, 2 runs (255 atoms): 558 to 756 s each on 16 vCPUs (AMD EPYC).", "r²SCAN relaxations and searches for lower states under strain of the perfect supercell, in the DFT code, 8 runs (256 atoms): 170 to 340 s each on 16 vCPUs (AMD EPYC).", "r²SCAN relaxations and searches for lower states under strain, in the DFT code (255 atoms): 2,431 s on 16 vCPUs (AMD EPYC).", "r²SCAN saddle search and search for lower states, in the DFT code (255 atoms): 2,391 s on 16 vCPUs (AMD EPYC).", "r²SCAN saddle searches and searches for lower states under strain, in the DFT code (255 atoms): 4,472 s on 16 vCPUs (AMD EPYC).", "HSE06 relaxation and search for lower states of the perfect supercell, in the DFT code (256 atoms): 30 s on one H200.", "HSE06 relaxation and search for lower states, in the DFT code (255 atoms): 37 s on one H200.", "HSE06 saddle search and search for lower states, in the DFT code (255 atoms): 78 s on one H200.", "PBEsol relaxation and search for lower states of the perfect supercell, in the DFT code (256 atoms): 60 s on 16 vCPUs (AMD EPYC).", "PBEsol relaxation and search for lower states, in the DFT code (255 atoms): 525 s on 16 vCPUs (AMD EPYC).", "PBEsol saddle search and search for lower states, in the DFT code (255 atoms): 1,434 s on 16 vCPUs (AMD EPYC).", "DD-r²SCAN relaxation and search for lower states of the perfect supercell, in the DFT code (256 atoms): 47 s on one H200.", "DD-r²SCAN relaxation and search for lower states, in the DFT code (255 atoms): 54 s on one H200.", "DD-r²SCAN saddle search and search for lower states, in the DFT code (255 atoms): 95 s on one H200."]}